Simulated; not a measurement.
{"material": "KTa₀.₅Sb₀.₅O₃/YLuO₃ on KTa₀.₅Sb₀.₅O₃(001)", "family": "junctions of perovskite oxides", "design": {"substrate": "KTa0.5Sb0.5O3", "face": "001", "first": "KTa0.5Sb0.5O3", "second": "YLuO3"}, "junction": "KTa₀.₅Sb₀.₅O₃/YLuO₃ on KTa₀.₅Sb₀.₅O₃(001)", "structure": "perovskite", "substrate": "KTa₀.₅Sb₀.₅O₃", "face": "(001)", "method": {"program": "dft", "version": "0.2.0 for most permittivities and relaxations of superlattices", "settings": "PAW at 520 eV. Each layer is relaxed in r²SCAN as a strained bulk crystal. Its band edges are those of a dielectric-dependent hybrid, which is PBE0 with its share of exact exchange set once to the inverse of the layer's electronic permittivity in r²SCAN. r²SCAN adds the shifts from a finer k-mesh and from spin–orbit coupling. The potentials at the atoms of an r²SCAN superlattice line up the two layers, whose middles are held while the interfaces relax, and the barriers are the mean of its two interfaces'."}, "check_against_measurements": {"summary": "The barrier for holes was compared with five measured junctions (Schafranek et al., 2011; Treske et al., 2015; Baniecki et al., 2017; Kim et al., 2019; Hoffmann et al., 2026), which are too few for a verdict. Two of the five are photoemission values that their authors think 0.3 and 0.4 eV too small, and two more junctions were left out since laboratories disagree. Its mean error was 0.58 eV in a value, more than the measured values' mean size of 0.34 eV, and 0.43 eV in a change between two junctions, which beats predicting no change (0.73 eV) only through one of the five. Two barriers calculated as 1.1 eV were measured as 0.16 and 0.30 eV, and one calculated as −0.54 eV as 0.15 eV. HSE06, which hadn't been chosen beforehand, did better on the same five, with 0.37 eV in a value and 0.16 eV in a change. The barrier for electrons did worse than predicting no change, with a mean error of 1.2 eV on six junctions, whose values were derived from valence offsets and gaps, or from tunnelling fits that their authors call underestimates (Kim et al., 2017 and 2019; Cho et al., 2021). Alloys and the gaps are unchecked.", "properties": {"barrier for holes": {"bar": "missed, with too few cases, an error in a change of 0.43 eV, against a bar of 0.35 and 0.73 for predicting no change, and an error in a value of 0.58 eV, against a bar of 0.17", "least_change_taken_as_resolved": "0.75 eV"}}, "failed": {"barrier for electrons": "an error in a change of 0.83 eV, against a bar of 0.13 and 0.27 for predicting no change"}}, "warnings": "An alloy is one small ordered cell, the interfaces are undoped, and the atoms don't vibrate. Whether a layer could be grown, or would relax its strain, separate or take another structure, is untested. Each bulk layer keeps a centre of inversion, so a ferroelectric is calculated unpolarised. The superlattice's free planes can polarise. In five junctions with a titanate, barring their moves in the plane changed the r²SCAN line-up by up to 0.05 eV. Relaxed in the DFT code's r²SCAN, eleven alloys' lattice constants lay from 0.1% below to 0.8% above the interpolated ones, so an alloy's strains can be out by that much. Two B cations in equal amounts are in rock-salt order, whose gap may be far from a random alloy's. The layers share an AO plane at one interface and a BO₂ plane at the other, and the barriers are the mean of the two. Those planes leave no charge even where the cations' valences differ, so any electron gas is left out.", "definitions": "The barrier for electrons is the second layer's conduction edge less the first's, and that for holes is the first's valence edge less the second's. Of the four methods, the last is the result, and the only one that the check against measurements speaks of. The substrate only sets the lattice in the plane. Strain is positive under tension, against a lattice that in an alloy is interpolated linearly between calculated ones.", "barriers_from_the_first_layer_into_the_second_eV": {"r²SCAN": {"electrons": 2.056, "holes": -0.757}, "HSE06": {"electrons": 1.955, "holes": -0.484}, "dielectric-dependent hybrid": {"electrons": 1.947, "holes": -0.476}, "that hybrid with spin–orbit coupling": {"electrons": 1.955, "holes": -0.674}}, "calculated_alignment": "staggered (type II)", "layers": [{"material": "KTa₀.₅Sb₀.₅O₃", "is_an_ordered_model_of_an_alloy": true, "strains_along_the_cell_vectors_in_the_plane_percent": [0.0, 0.0], "principal_strains_in_the_plane_percent": [0.0, 0.0], "strain_along_the_growth_percent": -0.12, "mean_bonds_A": {"Ta–O": 1.987, "Sb–O": 1.988}, "mean_B_O_B_angles_degrees": {"in the plane": 180.0, "across the plane": 180.0}, "electronic_permittivity_r2scan": 4.19, "share_of_exact_exchange": 0.239, "orbitals_of_the_edges_r2scan": {"valence": {"O 2p": 1.0}, "conduction": {"O 2s": 0.203, "O 2p": 0.144, "Ta 6s": 0.008, "Ta 5d": 0.267, "Sb 5s": 0.375}}, "gap_eV": {"r²SCAN": 3.333, "HSE06": 4.412, "dielectric-dependent hybrid": 5.061, "that hybrid with spin–orbit coupling": 5.05}, "structure_before_relaxing_A": {"symbols": ["O", "O", "O", "O", "O", "O", "O", "O", "O", "O", "O", "O", "Ta", "Sb", "Sb", "Ta", "K", "K", "K", "K"], "cell": [[5.625, 0.0, 0.0], [0.0, 5.625, 0.0], [0.0, 0.0, 7.954]], "positions": [[1.265625, 1.546875, -0.198874], [4.078125, 1.265625, 0.198874], [1.546875, 4.359375, -0.198874], [4.359375, 4.078125, 0.198874], [0.281216, 0.0, 1.9885], [2.531284, 2.8125, 1.9885], [1.265625, 1.546875, 4.175874], [4.078125, 1.265625, 3.778126], [1.546875, 4.359375, 4.175874], [4.359375, 4.078125, 3.778126], [-0.281216, 0.0, 5.9655], [3.093716, 2.8125, 5.9655], [0.0, 0.0, 0.0], [2.8125, 2.8125, 0.0], [0.0, 0.0, 3.977], [2.8125, 2.8125, 3.977], [2.8125, 0.0, 1.9885], [0.0, 2.8125, 1.9885], [2.8125, 0.0, 5.9655], [0.0, 2.8125, 5.9655]]}, "structure_after_relaxing_A": {"symbols": ["O", "O", "O", "O", "O", "O", "O", "O", "O", "O", "O", "O", "Ta", "Sb", "Sb", "Ta", "K", "K", "K", "K"], "cell": [[5.625, 0.0, 0.0], [0.0, 5.625, 0.0], [-0.0003, 0.0, 7.944344]], "positions": [[1.405526, 1.405809, 7.944181], [4.219233, 1.405942, 0.000188], [1.405467, 4.219058, 7.944156], [4.219174, 4.219191, 0.000163], [5.2e-05, -0.000114, 1.985695], [2.812298, 2.812386, 1.986477], [1.406583, 1.406558, 3.97236], [4.218176, 1.406691, 3.972009], [1.406524, 4.218309, 3.972334], [4.218117, 4.218442, 3.971984], [5.624648, 0.000114, 5.958649], [2.812402, 2.812614, 5.957867], [0.0, -0.0, -0.0], [2.8125, 2.8125, 0.0], [-0.00015, -0.0, 3.972172], [2.81235, 2.8125, 3.972172], [2.812256, 0.000111, 1.985956], [9.4e-05, 2.812611, 1.986216], [2.812444, -0.000111, 5.958388], [-0.000394, 2.812389, 5.958128]]}}, {"material": "YLuO₃", "is_an_ordered_model_of_an_alloy": false, "strains_along_the_cell_vectors_in_the_plane_percent": [-2.24, -2.24], "principal_strains_in_the_plane_percent": [-2.24, -2.24], "strain_along_the_growth_percent": 3.5, "mean_bonds_A": {"Lu–O": 2.199}, "warning": "The spin–orbit shift of a valence edge with Lu 4f in it is r²SCAN's, and is too large. In LaLuO₃ the DFT code gives 0.21 eV in r²SCAN, and 0.04 eV in the hybrid itself.", "mean_B_O_B_angles_degrees": {"in the plane": 135.2, "across the plane": 132.9}, "electronic_permittivity_r2scan": 4.13, "share_of_exact_exchange": 0.242, "orbitals_of_the_edges_r2scan": {"valence": {"O 2p": 0.681, "Lu 5p": 0.01, "Lu 4f": 0.306}, "conduction": {"O 2s": 0.188, "O 2p": 0.059, "Lu 5s": 0.011, "Lu 6s": 0.155, "Lu 5d": 0.079, "Y 4s": 0.01, "Y 5s": 0.301, "Y 4d": 0.196}}, "gap_eV": {"r²SCAN": 4.632, "HSE06": 5.883, "dielectric-dependent hybrid": 6.532, "that hybrid with spin–orbit coupling": 6.331}, "structure_before_relaxing_A": {"symbols": ["O", "O", "O", "O", "O", "O", "O", "O", "O", "O", "O", "O", "Lu", "Lu", "Lu", "Lu", "Y", "Y", "Y", "Y"], "cell": [[5.625, 0.0, 0.0], [0.0, 5.625, 0.0], [0.0, 0.0, 8.248457]], "positions": [[1.265625, 1.546875, -0.206221], [4.078125, 1.265625, 0.206221], [1.546875, 4.359375, -0.206221], [4.359375, 4.078125, 0.206221], [0.281237, 0.0, 2.062114], [2.531263, 2.8125, 2.062114], [1.265625, 1.546875, 4.33045], [4.078125, 1.265625, 3.918007], [1.546875, 4.359375, 4.33045], [4.359375, 4.078125, 3.918007], [-0.281237, 0.0, 6.186343], [3.093737, 2.8125, 6.186343], [0.0, 0.0, 0.0], [2.8125, 2.8125, 0.0], [0.0, 0.0, 4.124228], [2.8125, 2.8125, 4.124228], [2.8125, 0.0, 2.062114], [0.0, 2.8125, 2.062114], [2.8125, 0.0, 6.186343], [0.0, 2.8125, 6.186343]]}, "structure_after_relaxing_A": {"symbols": ["O", "O", "O", "O", "O", "O", "O", "O", "O", "O", "O", "O", "Lu", "Lu", "Lu", "Lu", "Y", "Y", "Y", "Y"], "cell": [[5.625, 0.0, 0.0], [0.0, 5.625, 0.0], [0.0, 0.0, 8.421747]], "positions": [[1.095385, 1.716661, 7.729954], [3.907885, 1.095839, 0.691793], [1.717115, 4.529161, 7.729954], [4.529615, 3.908339, 0.691793], [0.823099, 0.40461, 2.105437], [1.989401, 3.21711, 2.105437], [1.095385, 1.716661, 4.902667], [3.907885, 1.095839, 3.51908], [1.717115, 4.529161, 4.902667], [4.529615, 3.908339, 3.51908], [4.801901, -0.40461, 6.316311], [3.635599, 2.40789, 6.316311], [0.0, -0.0, 0.0], [2.8125, 2.8125, 0.0], [-0.0, 0.0, 4.210874], [2.8125, 2.8125, 4.210874], [2.953886, -0.305133, 2.105437], [-0.141386, 2.507367, 2.105437], [2.671114, 0.305133, 6.316311], [0.141386, 3.117633, 6.316311]]}}], "superlattice": {"thicknesses_A": {"KTa₀.₅Sb₀.₅O₃": 21.8, "YLuO₃": 27.4}, "atoms_held": [1, 3, 6, 8, 11, 14, 17, 20, 23, 26, 29, 31, 34, 36, 39, 42, 45, 48, 51, 53, 56, 59, 63, 66, 70, 73, 76, 79, 82, 85, 89, 92, 95, 98, 102, 105, 108, 111, 115, 118], "structure_before_relaxing_A": {"symbols": ["O", "O", "O", "O", "O", "O", "O", "O", "O", "O", "O", "O", "O", "O", "O", "O", "O", "O", "O", "O", "O", "O", "O", "O", "O", "O", "O", "O", "O", "O", "O", "O", "O", "Ta", "Ta", "Ta", "Sb", "Sb", "Sb", "Sb", "Sb", "Ta", "Ta", "Ta", "K", "K", "K", "K", "K", "K", "K", "K", "K", "K", "K", "O", "O", "O", "O", "O", "O", "O", "O", "O", "O", "O", "O", "O", "O", "O", "O", "O", "O", "O", "O", "O", "O", "O", "O", "O", "O", "O", "O", "O", "O", "O", "O", "O", "O", "O", "O", "O", "O", "O", "Lu", "Lu", "Lu", "Lu", "Lu", "Lu", "Lu", "Lu", "Lu", "Lu", "Lu", "Lu", "Lu", "Y", "Y", "Y", "Y", "Y", "Y", "Y", "Y", "Y", "Y", "Y", "Y", "Y"], "cell": [[5.625, 0.0, 0.0], [0.0, 5.625, 0.0], [-0.000825, 0.0, 49.217624]], "positions": [[1.405001, 1.405809, 49.217461], [1.405526, 1.405809, 7.944181], [1.405226, 1.405809, 15.888525], [4.218933, 1.405942, 7.944532], [4.218633, 1.405942, 15.888876], [1.404942, 4.219058, 49.217436], [1.405467, 4.219058, 7.944156], [1.405167, 4.219058, 15.8885], [4.218874, 4.219191, 7.944507], [4.218574, 4.219191, 15.888851], [5.2e-05, 5.624886, 1.985695], [5.624752, 5.624886, 9.930039], [5.624452, 5.624886, 17.874383], [2.812298, 2.812386, 1.986477], [2.811998, 2.812386, 9.930821], [2.811698, 2.812386, 17.875165], [1.406583, 1.406558, 3.97236], [1.406283, 1.406558, 11.916704], [1.405983, 1.406558, 19.861048], [4.218176, 1.406691, 3.972009], [4.217876, 1.406691, 11.916353], [4.217576, 1.406691, 19.860697], [1.406524, 4.218309, 3.972334], [1.406224, 4.218309, 11.916678], [1.405924, 4.218309, 19.861022], [4.218117, 4.218442, 3.971984], [4.217817, 4.218442, 11.916328], [4.217517, 4.218442, 19.860672], [5.624648, 0.000114, 5.958649], [5.624348, 0.000114, 13.902993], [2.812402, 2.812614, 5.957867], [2.812102, 2.812614, 13.902211], [2.811802, 2.812614, 21.846555], [-0.0, -0.0, 0.0], [5.6247, -0.0, 7.944344], [5.6244, -0.0, 15.888688], [2.8122, 2.8125, 7.944344], [2.8119, 2.8125, 15.888688], [5.62485, -0.0, 3.972172], [5.62455, -0.0, 11.916516], [5.62425, -0.0, 19.86086], [2.81235, 2.8125, 3.972172], [2.81205, 2.8125, 11.916516], [2.81175, 2.8125, 19.86086], [2.812256, 0.000111, 1.985956], [2.811956, 0.000111, 9.9303], [2.811656, 0.000111, 17.874644], [9.4e-05, 2.812611, 1.986216], [5.624794, 2.812611, 9.93056], [5.624494, 2.812611, 17.874904], [2.812444, 5.624889, 5.958388], [2.812144, 5.624889, 13.902732], [5.624606, 2.812389, 5.958128], [5.624306, 2.812389, 13.902472], [5.624006, 2.812389, 21.846816], [1.09456, 1.716661, 23.26059], [1.09456, 1.716661, 31.682336], [1.09456, 1.716661, 40.104084], [3.90706, 1.095839, 24.644176], [3.90706, 1.095839, 33.065922], [3.90706, 1.095839, 41.487669], [3.907885, 1.095839, 0.691793], [1.71629, 4.529161, 23.26059], [1.71629, 4.529161, 31.682336], [1.71629, 4.529161, 40.104084], [4.52879, 3.908339, 24.644176], [4.52879, 3.908339, 33.065922], [4.52879, 3.908339, 41.487669], [4.529615, 3.908339, 0.691793], [0.822274, 0.40461, 26.057819], [0.822274, 0.40461, 34.479566], [0.822274, 0.40461, 42.901314], [1.988576, 3.21711, 26.057819], [1.988576, 3.21711, 34.479566], [1.988576, 3.21711, 42.901314], [1.09456, 1.716661, 28.85505], [1.09456, 1.716661, 37.276796], [1.09456, 1.716661, 45.698544], [3.90706, 1.095839, 27.471462], [3.90706, 1.095839, 35.89321], [3.90706, 1.095839, 44.314956], [1.71629, 4.529161, 28.85505], [1.71629, 4.529161, 37.276796], [1.71629, 4.529161, 45.698544], [4.52879, 3.908339, 27.471462], [4.52879, 3.908339, 35.89321], [4.52879, 3.908339, 44.314956], [4.801076, 5.22039, 21.846946], [4.801076, 5.22039, 30.268693], [4.801076, 5.22039, 38.69044], [4.801076, 5.22039, 47.112188], [3.634774, 2.40789, 30.268693], [3.634774, 2.40789, 38.69044], [3.634774, 2.40789, 47.112188], [5.624175, -0.0, 23.952382], [5.624175, -0.0, 32.37413], [5.624175, -0.0, 40.795876], [2.811675, 2.8125, 23.952382], [2.811675, 2.8125, 32.37413], [2.811675, 2.8125, 40.795876], [2.8125, 2.8125, -0.0], [5.624175, -0.0, 28.163256], [5.624175, -0.0, 36.585004], [5.624175, -0.0, 45.00675], [2.811675, 2.8125, 28.163256], [2.811675, 2.8125, 36.585004], [2.811675, 2.8125, 45.00675], [2.953061, 5.319867, 26.057819], [2.953061, 5.319867, 34.479566], [2.953061, 5.319867, 42.901314], [5.482789, 2.507367, 26.057819], [5.482789, 2.507367, 34.479566], [5.482789, 2.507367, 42.901314], [2.670289, 0.305133, 21.846946], [2.670289, 0.305133, 30.268693], [2.670289, 0.305133, 38.69044], [2.670289, 0.305133, 47.112188], [0.140561, 3.117633, 30.268693], [0.140561, 3.117633, 38.69044], [0.140561, 3.117633, 47.112188]]}, "structure_after_relaxing_A": {"symbols": ["O", "O", "O", "O", "O", "O", "O", "O", "O", "O", "O", "O", "O", "O", "O", "O", "O", "O", "O", "O", "O", "O", "O", "O", "O", "O", "O", "O", "O", "O", "O", "O", "O", "Ta", "Ta", "Ta", "Sb", "Sb", "Sb", "Sb", "Sb", "Ta", "Ta", "Ta", "K", "K", "K", "K", "K", "K", "K", "K", "K", "K", "K", "O", "O", "O", "O", "O", "O", "O", "O", "O", "O", "O", "O", "O", "O", "O", "O", "O", "O", "O", "O", "O", "O", "O", "O", "O", "O", "O", "O", "O", "O", "O", "O", "O", "O", "O", "O", "O", "O", "O", "Lu", "Lu", "Lu", "Lu", "Lu", "Lu", "Lu", "Lu", "Lu", "Lu", "Lu", "Lu", "Lu", "Y", "Y", "Y", "Y", "Y", "Y", "Y", "Y", "Y", "Y", "Y", "Y", "Y"], "cell": [[5.625, 0.0, 0.0], [0.0, 5.625, 0.0], [-0.000825, 0.0, 49.217624]], "positions": [[1.050374, 1.515236, 48.612645], [1.405526, 1.405809, 7.944181], [1.389941, 1.407213, 15.853184], [4.218933, 1.405942, 7.944532], [4.208911, 1.408796, 15.921529], [1.56124, 4.496604, 48.565786], [1.405467, 4.219058, 7.944156], [1.386759, 4.223812, 15.845844], [4.218874, 4.219191, 7.944507], [4.207766, 4.226546, 15.914941], [0.102791, 5.627239, 1.888788], [5.624752, 5.624886, 9.930039], [5.727943, 5.622043, 17.894492], [2.735, 2.804597, 2.055075], [2.811998, 2.812386, 9.930821], [2.664698, 2.844148, 17.854129], [1.409123, 1.372241, 4.001162], [1.406283, 1.406558, 11.916704], [1.349918, 1.450704, 20.077609], [4.231094, 1.3786, 3.939672], [4.217876, 1.406691, 11.916353], [4.095246, 1.341825, 19.648182], [1.396396, 4.203324, 3.999425], [1.406224, 4.218309, 11.916678], [1.520078, 4.411101, 20.15577], [4.23195, 4.208018, 3.93742], [4.217817, 4.218442, 11.916328], [4.265506, 4.175203, 19.681216], [5.610753, -0.008684, 5.958086], [5.624348, 0.000114, 13.902993], [2.827037, 2.804903, 5.973683], [2.812102, 2.812614, 13.902211], [3.147809, 2.656401, 21.710325], [-0.128289, -0.037883, -0.0867], [5.6247, 0.0, 7.944344], [5.627715, 0.001497, 15.882082], [2.8122, 2.8125, 7.944344], [2.796076, 2.817417, 15.88353], [5.63107, -0.020796, 3.970085], [5.62455, 0.0, 11.916516], [5.566989, 0.045212, 19.876641], [2.808435, 2.791264, 3.960248], [2.81205, 2.8125, 11.916516], [2.857463, 2.879026, 19.864565], [2.786421, -0.045445, 2.069964], [2.811956, 0.000111, 9.9303], [2.784885, 0.011762, 17.823439], [0.018814, 2.752781, 2.066403], [5.624794, 2.812611, 9.93056], [5.613237, 2.805593, 17.838815], [2.815473, 5.614139, 5.96911], [2.812144, 5.624889, 13.902732], [5.624249, 2.803538, 5.968351], [5.624306, 2.812389, 13.902472], [5.652184, 2.971261, 21.898872], [1.407606, 1.519105, 23.28082], [1.09456, 1.716661, 31.682336], [1.093374, 1.722655, 40.103968], [4.143944, 1.156139, 24.587204], [3.90706, 1.095839, 33.065922], [3.924481, 1.125023, 41.49328], [3.855832, 0.886772, -0.025858], [2.085315, 4.669953, 23.461109], [1.71629, 4.529161, 31.682336], [1.707665, 4.532133, 40.096631], [4.634697, 3.907936, 24.651464], [4.52879, 3.908339, 33.065922], [4.498661, 3.945684, 41.509843], [4.722722, 3.820621, -0.012158], [0.92301, 0.392708, 26.082143], [0.822274, 0.40461, 34.479566], [0.853453, 0.433389, 42.892879], [2.035928, 3.215374, 26.059216], [1.988576, 3.21711, 34.479566], [1.9602, 3.241284, 42.883328], [1.132177, 1.700653, 28.856926], [1.09456, 1.716661, 37.276796], [1.096231, 1.713468, 45.758812], [3.96791, 1.11514, 27.408279], [3.90706, 1.095839, 35.89321], [3.947742, 1.118915, 44.295493], [1.711067, 4.490979, 28.893756], [1.71629, 4.529161, 37.276796], [1.764484, 4.556553, 45.694511], [4.545137, 3.922408, 27.457409], [4.52879, 3.908339, 35.89321], [4.528171, 3.919116, 44.340828], [5.061573, 5.63805, 21.781441], [4.807537, 5.219032, 30.266111], [4.801076, 5.22039, 38.69044], [4.936161, 5.320226, 47.089089], [3.650784, 2.400493, 30.266333], [3.634774, 2.40789, 38.69044], [3.545054, 2.465484, 47.012372], [5.826735, -0.059068, 24.004242], [5.624175, 0.0, 32.37413], [5.628539, 0.009003, 40.789888], [2.837105, 2.801036, 24.043153], [2.811675, 2.8125, 32.37413], [2.802031, 2.822159, 40.791175], [2.846031, 2.8325, -0.080059], [5.663834, -0.008521, 28.153479], [5.624175, 0.0, 36.585004], [5.684645, 0.004826, 44.963508], [2.841718, 2.813946, 28.155221], [2.811675, 2.8125, 36.585004], [2.763863, 2.808408, 44.962913], [3.066659, 5.326443, 25.943115], [2.953061, 5.319867, 34.479566], [2.982923, 5.328122, 42.903419], [5.514512, 2.484328, 26.075063], [5.482789, 2.507367, 34.479566], [5.450139, 2.516689, 42.894873], [2.713925, 0.343285, 21.881312], [2.676958, 0.299456, 30.269765], [2.670289, 0.305133, 38.69044], [2.693419, 0.318941, 47.144372], [0.161542, 3.117721, 30.258042], [0.140561, 3.117633, 38.69044], [0.047038, 3.101862, 47.145254]]}}, "run_times": ["r²SCAN relaxation of a strained layer in the DFT code, 4 runs (20 atoms): 22 to 183 s each on 16 vCPUs (AMD EPYC, Intel Xeon).", "r²SCAN bands and permittivity of a strained layer in the DFT code, 2 runs (20 atoms): 136 to 160 s each on 16 vCPUs (AMD EPYC, Intel Xeon).", "r²SCAN, HSE06, dielectric-dependent hybrid and spin–orbit levels of a strained layer in the DFT code, 2 runs (20 atoms): 121 to 236 s each on 16 vCPUs (AMD EPYC).", "r²SCAN relaxation of the superlattice (120 atoms): 1,031 s on 16 vCPUs (Intel Xeon)."]}